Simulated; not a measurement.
{"material": "amorphous Sc₀.₈Al₀.₂O₁.₅ on Ge", "family": "amorphous insulators on silicon, germanium and other cubic channels", "design": {"channel": "Ge", "host": "Sc", "guest": "Al", "share": 0.2, "nitrogen": 0}, "what": "one cell of amorphous Sc₀.₈Al₀.₂O₁.₅", "formula": "Al9Sc35O66", "method": "Quenched from the melt with the learned potential PET-MAD, which also gave the vibrations, and relaxed with its cell in r²SCAN (our DFT code). The gap with vibrations is from one snapshot, so its difference from the gap at rest is noisy. A gap is at Γ. It passes over one filled level for every 20 anions, and up to as many empty ones that are spread over fewer than ten atoms. Our DFT code is version 0.2.0, and VASP is version 6.6.1, in our patched build r10. PET-MAD gives forces in two ways, as the gradient of its energy and by a quicker direct prediction, which needn't agree with it. This cell was quenched with the gradient, and the glasses in the method's own check against measurements with the direct forces. The optical permittivity is from r²SCAN in VASP.", "check_against_measurements": {"summary": "This method failed its check, against internal photoemission from one group on 12 channels and photoemission from seven groups on silicon. Between channels, a change in the insulator's conduction edge over the channel's valence edge was 0.68 eV off (root mean square), where 0.5 was allowed and predicting no change gives 0.70. A change of insulator was 0.69 eV off for electrons, against 0.64, and 0.87 for holes, against 0.92. Without silica, both were about twice as far off as predicting no change. Against internal photoemission, the conduction edges of insulators other than silica lay 0.5 eV too low on silicon, on average, and 0.5 eV too high on germanium. Barriers for holes were 0.7 eV too high on average, and Al₂O₃'s and HfO₂'s on silicon 0.9 to 2.3 eV too high. Nine of the alloy channels weren't compared, SiGe among them. The channel's gap, which the barrier for electrons subtracts, is unchecked, as are the density, the permittivity and the bonds.", "properties": {}}, "caveats": ["By our own rule, a cell is partly crystallised if its cations' strongest Bragg peak is over half a perfect crystal's. Glassy ones have 0.15 to 0.4 of it, and some lie between.", "The hybrid's gaps of these glasses can miss those of real films by about 2 eV either way. Silica's is 9.9 eV against a measured 8.9 (Afanas'ev and Stesmans, 2000)."], "quench_ps": 13.8, "partly_crystallised": false, "density_g_cm3": 3.531, "optical_permittivity_zz": 3.924, "gap_ev": {"r2scan": 4.305, "hse06": 5.553, "dielectric_dependent_pbe0": 6.369, "dielectric_dependent_pbe0_with_vibrations": 6.112}, "cations": {"Al": {"anions_around": 4.333, "median_bond_angstrom": 1.79}, "Sc": {"anions_around": 5.771, "median_bond_angstrom": 2.111}}, "largest_force_left_ev_angstrom": 0.023, "structure_from_learned_potential": {"lattice_angstrom": [[11.065, 0.0, 0.0], [0.0, 11.065, 0.0], [0.0, 0.0, 11.065]], "sites_fractional": [["O", 0.0368, 0.5119, 0.8608], ["Al", 0.3377, 0.2448, 0.0151], ["O", 0.3815, 0.1011, 0.4808], ["O", 0.5852, 0.9148, 0.1188], ["Sc", 0.9039, 0.4226, 0.7586], ["O", 0.8291, 0.842, 0.8627], ["Al", 0.6081, 0.419, 0.6631], ["O", 0.5347, 0.2586, 0.4368], ["O", 0.0325, 0.282, 0.7795], ["Sc", 0.0785, 0.8867, 0.3692], ["O", 0.8847, 0.5492, 0.2961], ["Sc", 0.4101, 0.986, 0.1049], ["O", 0.5008, 0.5088, 0.0482], ["Sc", 0.3875, 0.1792, 0.317], ["O", 0.9528, 0.1682, 0.0171], ["O", 0.2184, 0.4389, 0.6401], ["O", 0.0502, 0.9306, 0.0454], ["Sc", 0.3623, 0.4208, 0.7471], ["Al", 0.3163, 0.732, 0.2274], ["O", 0.0841, 0.6736, 0.5881], ["O", 0.2152, 0.0067, 0.7201], ["Al", 0.0091, 0.1544, 0.4183], ["Sc", 0.8121, 0.0704, 0.6659], ["O", 0.6018, 0.7303, 0.6588], ["Sc", 0.1065, 0.09, 0.1271], ["O", 0.5743, 0.7147, 0.9044], ["O", 0.3737, 0.6482, 0.5898], ["O", 0.38, 0.6308, 0.3394], ["Sc", 0.3387, 0.9572, 0.5733], ["Sc", 0.1453, 0.5952, 0.7438], ["O", 0.9795, 0.0157, 0.7416], ["O", 0.6442, 0.7312, 0.354], ["Sc", 0.3778, 0.4546, 0.2655], ["O", 0.7537, 0.3541, 0.6581], ["O", 0.8642, 0.3685, 0.9251], ["Sc", 0.8997, 0.5556, 0.9967], ["O", 0.2061, 0.8566, 0.5067], ["Sc", 0.5778, 0.1471, 0.8283], ["O", 0.7235, 0.9714, 0.3437], ["Sc", 0.634, 0.5526, 0.9296], ["O", 0.4937, 0.8752, 0.499], ["Sc", 0.9555, 0.586, 0.4731], ["Sc", 0.5507, 0.8987, 0.3244], ["O", 0.3893, 0.8671, 0.2452], ["O", 0.8092, 0.9642, 0.0724], ["O", 0.4148, 0.1227, 0.941], ["O", 0.4358, 0.0777, 0.7046], ["Sc", 0.0494, 0.3224, 0.9587], ["Sc", 0.5947, 0.3559, 0.111], ["O", 0.0008, 0.2967, 0.3463], ["O", 0.9976, 0.4359, 0.1101], ["O", 0.0394, 0.052, 0.2997], ["O", 0.1222, 0.5328, 0.3957], ["Sc", 0.1546, 0.3686, 0.4787], ["Sc", 0.6989, 0.0565, 0.19], ["O", 0.8355, 0.6891, 0.5535], ["O", 0.5928, 0.4964, 0.5242], ["O", 0.3085, 0.5908, 0.8287], ["O", 0.2985, 0.9263, 0.9616], ["O", 0.9747, 0.9216, 0.5123], ["O", 0.1286, 0.1855, 0.5205], ["O", 0.4941, 0.3045, 0.6778], ["Sc", 0.3321, 0.5367, 0.0043], ["Sc", 0.0851, 0.57, 0.212], ["O", 0.7817, 0.1259, 0.8499], ["O", 0.3237, 0.3679, 0.912], ["Sc", 0.2358, 0.6672, 0.4717], ["Sc", 0.7752, 0.7342, 0.7209], ["Sc", 0.719, 0.6092, 0.2318], ["O", 0.5754, 0.4607, 0.2746], ["O", 0.89, 0.1703, 0.5308], ["O", 0.2784, 0.085, 0.1927], ["O", 0.9276, 0.7991, 0.3098], ["O", 0.7668, 0.3549, 0.3933], ["O", 0.1696, 0.7398, 0.2916], ["Al", 0.3508, 0.9962, 0.8255], ["Sc", 0.6741, 0.8526, 0.9751], ["Sc", 0.9123, 0.8188, 0.1314], ["Sc", 0.9116, 0.0011, 0.9192], ["O", 0.9579, 0.4293, 0.5667], ["O", 0.7534, 0.2364, 0.1445], ["O", 0.1815, 0.2191, 0.0246], ["Sc", 0.1673, 0.8018, 0.9777], ["O", 0.4182, 0.2979, 0.1483], ["O", 0.1165, 0.7674, 0.8089], ["O", 0.2941, 0.7058, 0.0717], ["O", 0.7554, 0.9051, 0.6249], ["O", 0.6321, 0.2805, 0.9474], ["Sc", 0.0979, 0.1458, 0.6925], ["Al", 0.4967, 0.1769, 0.573], ["Al", 0.8439, 0.3231, 0.5251], ["Sc", 0.0823, 0.8666, 0.6581], ["O", 0.5221, 0.0833, 0.2426], ["O", 0.7399, 0.4829, 0.0922], ["O", 0.538, 0.5077, 0.7756], ["O", 0.4, 0.8622, 0.7368], ["O", 0.5956, 0.968, 0.8512], ["O", 0.6371, 0.1111, 0.634], ["Sc", 0.5753, 0.9258, 0.671], ["Al", 0.7946, 0.2348, 0.9762], ["O", 0.7972, 0.5763, 0.8269], ["O", 0.241, 0.4934, 0.1567], ["Al", 0.6138, 0.3879, 0.4087], ["Sc", 0.4515, 0.693, 0.7614], ["Sc", 0.8116, 0.8482, 0.4507], ["Sc", 0.5289, 0.6741, 0.4946], ["O", 0.0234, 0.6815, 0.0713], ["Sc", 0.8761, 0.3659, 0.2351], ["O", 0.3006, 0.3419, 0.3757], ["O", 0.7728, 0.7094, 0.0874]]}, "structure_after_r2scan": {"lattice_angstrom": [[11.164, 0.08, -0.19], [0.08, 11.214, -0.215], [-0.19, -0.215, 10.796]], "sites_fractional": [["O", 0.0336, 0.5117, 0.862], ["Al", 0.3357, 0.2475, 0.0096], ["O", 0.3899, 0.0986, 0.4708], ["O", 0.5861, 0.9101, 0.1289], ["Sc", 0.9009, 0.4217, 0.76], ["O", 0.8301, 0.8365, 0.8731], ["Al", 0.6089, 0.4164, 0.6669], ["O", 0.5391, 0.2603, 0.436], ["O", 0.0303, 0.2814, 0.7784], ["Sc", 0.0728, 0.8844, 0.3693], ["O", 0.8697, 0.546, 0.3052], ["Sc", 0.4105, 0.9878, 0.1058], ["O", 0.5038, 0.5127, 0.0517], ["Sc", 0.391, 0.1863, 0.313], ["O", 0.9539, 0.1704, 0.0221], ["O", 0.2168, 0.4432, 0.6368], ["O", 0.047, 0.9316, 0.0485], ["Sc", 0.365, 0.4227, 0.742], ["Al", 0.3186, 0.7376, 0.2308], ["O", 0.0876, 0.6744, 0.5869], ["O", 0.2125, 0.0126, 0.7177], ["Al", 0.0163, 0.158, 0.415], ["Sc", 0.8118, 0.066, 0.6606], ["O", 0.6008, 0.7308, 0.6643], ["Sc", 0.1085, 0.0927, 0.1261], ["O", 0.5638, 0.719, 0.9136], ["O", 0.3769, 0.6451, 0.587], ["O", 0.3851, 0.6351, 0.3378], ["Sc", 0.3372, 0.9636, 0.5672], ["Sc", 0.141, 0.591, 0.7451], ["O", 0.9775, 0.0124, 0.7471], ["O", 0.6461, 0.7356, 0.3578], ["Sc", 0.3835, 0.4566, 0.2655], ["O", 0.7533, 0.3486, 0.6556], ["O", 0.8633, 0.365, 0.9257], ["Sc", 0.8972, 0.556, 0.9989], ["O", 0.2037, 0.8557, 0.5092], ["Sc", 0.5756, 0.1449, 0.8261], ["O", 0.7205, 0.9745, 0.3559], ["Sc", 0.6336, 0.5626, 0.9364], ["O", 0.4879, 0.8697, 0.4994], ["Sc", 0.9562, 0.581, 0.4747], ["Sc", 0.5522, 0.8996, 0.3271], ["O", 0.3873, 0.8728, 0.246], ["O", 0.8051, 0.9661, 0.0783], ["O", 0.4113, 0.1218, 0.9389], ["O", 0.4358, 0.0762, 0.7008], ["Sc", 0.0474, 0.3216, 0.9628], ["Sc", 0.5953, 0.3563, 0.1068], ["O", 0.0035, 0.2949, 0.3427], ["O", 0.9973, 0.4403, 0.1149], ["O", 0.044, 0.0481, 0.3004], ["O", 0.1205, 0.5322, 0.3909], ["Sc", 0.158, 0.3683, 0.4717], ["Sc", 0.6983, 0.0595, 0.1988], ["O", 0.8396, 0.6885, 0.5554], ["O", 0.5955, 0.4951, 0.5282], ["O", 0.3092, 0.5913, 0.825], ["O", 0.2948, 0.9289, 0.9601], ["O", 0.9723, 0.9182, 0.5155], ["O", 0.1382, 0.1889, 0.5189], ["O", 0.497, 0.303, 0.6778], ["Sc", 0.3363, 0.5386, 0.0015], ["Sc", 0.0966, 0.5725, 0.206], ["O", 0.7807, 0.1216, 0.8483], ["O", 0.326, 0.368, 0.907], ["Sc", 0.2342, 0.6685, 0.4726], ["Sc", 0.776, 0.7315, 0.7221], ["Sc", 0.7146, 0.6079, 0.2331], ["O", 0.5785, 0.4616, 0.2775], ["O", 0.9046, 0.1701, 0.5362], ["O", 0.2802, 0.0896, 0.192], ["O", 0.9244, 0.797, 0.3045], ["O", 0.7685, 0.3431, 0.3897], ["O", 0.1726, 0.7387, 0.2918], ["Al", 0.3473, 0.9998, 0.8249], ["Sc", 0.6696, 0.8545, 0.9781], ["Sc", 0.9074, 0.8166, 0.1226], ["Sc", 0.9073, 0.9996, 0.9223], ["O", 0.9557, 0.4295, 0.5693], ["O", 0.7525, 0.2357, 0.1426], ["O", 0.1827, 0.2194, 0.0211], ["Sc", 0.1674, 0.8065, 0.982], ["O", 0.421, 0.3018, 0.1452], ["O", 0.1164, 0.7661, 0.8111], ["O", 0.2923, 0.7055, 0.0722], ["O", 0.7541, 0.9006, 0.628], ["O", 0.6326, 0.281, 0.9408], ["Sc", 0.086, 0.1437, 0.6867], ["Al", 0.5008, 0.1757, 0.5681], ["Al", 0.8476, 0.3189, 0.5255], ["Sc", 0.086, 0.8668, 0.6619], ["O", 0.5234, 0.0898, 0.2352], ["O", 0.7397, 0.478, 0.0934], ["O", 0.5375, 0.5093, 0.7784], ["O", 0.3971, 0.866, 0.7343], ["O", 0.5955, 0.9689, 0.8558], ["O", 0.6359, 0.1052, 0.6321], ["Sc", 0.5744, 0.9219, 0.6698], ["Al", 0.7945, 0.2347, 0.9743], ["O", 0.7926, 0.5736, 0.8278], ["O", 0.2461, 0.4925, 0.1504], ["Al", 0.6195, 0.3853, 0.4098], ["Sc", 0.4471, 0.6979, 0.7621], ["Sc", 0.8106, 0.8418, 0.4494], ["Sc", 0.5281, 0.6717, 0.4927], ["O", 0.0216, 0.6816, 0.0695], ["Sc", 0.8733, 0.3681, 0.2318], ["O", 0.3054, 0.3483, 0.3742], ["O", 0.7698, 0.7011, 0.0818]]}, "run_times": ["r²SCAN and HSE06 on the channel's crystal in our DFT code (8 atoms): 44 s on 16 vCPUs (Intel Xeon).", "melt and quench of the insulator on the channel with PET-MAD, 10 runs (239 atoms): 478 to 1,425 s each on 16 vCPUs (AMD EPYC, Intel Xeon).", "r²SCAN relaxation of the stack in our DFT code, 10 runs (239 atoms): 214 to 675 s each on 16 vCPUs (AMD EPYC, Intel Xeon).", "melt, quench and vibrations of the glass with PET-MAD, on its energy's gradient, 6 runs (110 atoms): 2,398 to 2,670 s each on 4 vCPUs (Intel Xeon).", "r²SCAN relaxation of the glass in our DFT code, 6 runs (110 atoms): 68 to 309 s each on 16 vCPUs (AMD EPYC, Intel Xeon).", "levels of the glass in our DFT code, once with HSE06 and twice with dielectric-dependent PBE0, 6 runs (110 atoms): 219 to 771 s each on 16 vCPUs (AMD EPYC, Intel Xeon)."]}